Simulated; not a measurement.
{"formula": "ThU8O18", "space_group": "P-1", "property": "Bader charges", "method": {"name": "r²SCAN+U (U = 1 eV on uranium), with Bader's analysis of the density", "program": "our DFT code", "known_error": "In our tests on over 100 crystals, our DFT code's and VASP's mean charges of an element differed by 0.01 e in the median, and by about 0.3 e at most, in perchlorates, where our DFT code's match a calculation with all the electrons."}, "notes": ["A Bader charge is not an oxidation state: in a salt it's usually smaller, and in an alloy it also counts how the atoms share the space.", "Our own script averages the atoms' charges, and gives any maximum of the density on a bond between two like atoms of a non-metal or metalloid to those atoms.", "The values leave out spin–orbit coupling.", "The remaining notes are on the crystal's structure and ground state.", "The ground state's moments on uranium are the spins alone, without the orbital moments that spin–orbit coupling brings. The real moments on uranium, and their order, may be quite different, or they may vanish.", "In our tests on UO₂, CeO₂ and CeF₃, the gap in r²SCAN+U was about 1 to 3 eV too narrow (against the measured gaps in Chen and Kaltsoyannis, J. Phys. Chem. C 126, 11426, 2022; Lukens et al., Chemical Science, 2023; and Itoh et al., Journal of Luminescence, 2009).", "With spin–orbit coupling a gap in r²SCAN+U is usually too narrow, so it needn't be nearer the real one than the gap without.", "r²SCAN+U can choose the wrong magnetic order, or give one to a crystal that really has none."], "caution": "The crystal's structure or ground state is in some doubt; see the notes after the results.", "values": {"mean_charges_e": {"Th": 2.77, "U": 2.63, "O": -1.32}, "mean_basin_volumes_Å3": {"Th": 17.0, "U": 16.2, "O": 12.6}}, "structure": {"cell": {"a": 6.681, "b": 6.733, "c": 8.716, "alpha": 82.91, "beta": 75.84, "gamma": 80.73}, "sites": [["Th", "1a", 0, 0, 0], ["U", "2i", 0.1136, 0.2225, 0.5546], ["U", "2i", 0.2228, 0.4438, 0.1127], ["U", "2i", 0.3349, 0.6657, 0.666], ["U", "2i", 0.4443, 0.8879, 0.2256], ["O", "2i", 0.0406, 0.5495, 0.6356], ["O", "2i", 0.0769, 0.6659, 0.9169], ["O", "2i", 0.1403, 0.7761, 0.2004], ["O", "2i", 0.1932, 0.895, 0.4821], ["O", "2i", 0.2582, 0.0027, 0.7578], ["O", "2i", 0.3126, 0.1176, 0.0378], ["O", "2i", 0.3556, 0.2286, 0.3181], ["O", "2i", 0.4282, 0.3292, 0.5887], ["O", "2i", 0.4723, 0.4539, 0.8605]], "relaxed_in": "r²SCAN+U (U = 1 eV on uranium)", "starting_structure": "a calculated one from the Materials Project"}, "ground_state": {"method": "r²SCAN+U", "program": "our DFT code", "energy_above_hull_meV_per_atom": 11, "magnetic_order": "antiferromagnetic", "kind_of_order_is_decided_in_this_method": false}, "notes_on_the_results": {"notes": ["The remaining notes are on the crystal's structure and ground state.", "The magnetic order is undecided, since the lowest states are too close to rank with confidence.", "The gap depends on the order: in r²SCAN+U and on the same k-points, another state, with a net moment of 16.0 μB per formula unit, has a gap that is 0.20 eV narrower."]}, "run_times": {"this_property": ["Our DFT code, r²SCAN+U single point with Bader charges (27 atoms, 144 k-points, spin-polarised): 5.8 min on 16 vCPUs (Intel Xeon)."]}}